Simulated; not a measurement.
{"material": "amorphous Al₆₈Hf₂₇La₅ oxide", "nominal_atomic_percent": {"Al": 25.81, "Hf": 10.25, "La": 1.9, "O": 62.05}, "how_its_cells_were_made": "The learned potential PET-MAD-S 1.6 cooled 6 melts of about 101 atoms (starting temperature 3800 to 4400 K) at 83 to 96 K/ps, with its pressure corrected to DFT's, to 45% of their starting temperature, and then to 300 K in a few ps. VASP, in r²SCAN+rVV10 without spin, then relaxed each glass's atoms and volume at 0 K. Springs kept the hot anions from pairing. So fast a quench leaves more disorder than a real glass has, and the composition may really crystallise or unmix.", "cell": "Number 3 of 6. One cell's values scatter about the glass's.", "atoms_in_the_cell": {"Al": 26, "Hf": 11, "La": 2, "O": 64}, "structure": {"method": "A learned potential's quench, last relaxed in r²SCAN+rVV10 by our DFT code.", "cubic_cell_side_angstrom": 10.611, "positions_angstrom": {"Al": [[1.45, 4.43, 6.98], [4.69, 4.47, 3.56], [2.97, 6.36, 4.99], [6.99, 3.97, 1.69], [9.46, 5.27, 5.02], [0.67, 6.45, 2.42], [6.87, 8.2, 8.8], [8.22, 2.14, 9.16], [2.48, 3.0, 4.88], [6.02, 8.43, 1.38], [3.52, 7.81, 2.67], [10.24, 3.52, 3.0], [4.45, 8.72, 5.69], [7.06, 9.71, 5.1], [10.06, 2.71, 6.17], [2.3, 2.9, 1.65], [9.56, 3.88, 0.07], [0.72, 1.03, 4.04], [7.07, 5.4, 9.32], [7.81, 7.09, 6.21], [2.13, 8.02, 10.53], [4.56, 5.45, 0.95], [5.89, 0.52, 7.22], [2.8, 0.61, 6.62], [6.39, 6.56, 3.89], [8.57, 8.73, 3.01]], "Hf": [[0.21, 8.5, 4.72], [1.77, 8.1, 7.43], [8.17, 1.1, 2.16], [6.05, 0.16, 10.1], [9.33, 10.52, 6.98], [4.03, 6.22, 8.32], [1.69, 4.85, 10.13], [0.55, 0.9, 9.55], [3.01, 0.09, 0.81], [9.61, 6.15, 8.09], [3.54, 2.58, 8.79]], "La": [[9.61, 8.49, 10.57], [4.91, 0.95, 3.67]], "O": [[5.19, 10.04, 1.32], [0.9, 9.95, 3.65], [1.92, 5.92, 7.96], [8.31, 6.7, 9.73], [2.24, 6.74, 3.22], [6.27, 4.99, 2.92], [10.36, 5.02, 9.6], [3.08, 9.5, 6.62], [5.37, 10.25, 5.67], [3.04, 8.06, 9.03], [8.77, 3.89, 1.68], [9.38, 3.5, 4.69], [5.87, 9.68, 8.37], [10.2, 1.02, 5.46], [3.91, 7.14, 6.5], [7.63, 1.18, 0.18], [1.3, 9.68, 10.31], [3.36, 1.48, 2.14], [4.62, 6.1, 4.27], [7.13, 10.55, 3.52], [1.6, 7.33, 5.56], [8.76, 9.06, 4.77], [8.1, 8.37, 7.51], [1.95, 1.0, 8.15], [6.37, 7.97, 5.36], [7.8, 5.97, 4.77], [1.0, 6.82, 0.67], [2.85, 8.74, 1.36], [10.06, 7.73, 2.83], [1.42, 2.82, 3.39], [8.02, 3.88, 9.58], [4.25, 3.09, 4.47], [7.68, 5.74, 7.49], [9.81, 2.24, 10.15], [0.35, 9.36, 6.57], [8.84, 9.85, 1.71], [10.25, 4.59, 6.79], [4.07, 8.78, 3.97], [0.17, 7.71, 8.67], [6.55, 2.38, 2.33], [3.39, 5.99, 10.34], [9.67, 6.85, 6.01], [1.77, 3.54, 8.55], [6.13, 4.86, 0.32], [4.44, 4.28, 8.27], [4.16, 0.91, 9.98], [9.94, 1.69, 2.83], [7.08, 7.82, 2.68], [2.5, 1.12, 4.95], [6.93, 8.83, 10.5], [6.61, 1.52, 8.56], [4.31, 1.45, 7.18], [9.3, 1.93, 7.64], [2.49, 4.76, 5.51], [3.07, 3.36, 0.02], [1.25, 2.83, 6.18], [4.84, 7.11, 1.64], [5.84, 6.77, 8.95], [3.67, 4.44, 2.14], [0.76, 4.02, 1.2], [1.5, 1.43, 0.61], [7.5, 0.28, 6.36], [9.57, 10.35, 9.01], [10.5, 5.27, 3.48]]}}, "density": {"method": "The volume that VASP's r²SCAN+rVV10 gave after the learned potential's quench.", "known_error": "It was 4% from the measured density (root mean square) in 45 oxide glasses and dense films.", "g_per_cm3": 5.51}, "thermal_conductivity": {"method": "Calculated by the harmonic theory of Allen and Feldman, in r²SCAN+rVV10 without spin, by our plane-wave PAW DFT code. That relaxed the cell's atoms again at its volume, to 0.003 eV/Å, and found its force constants by perturbation theory, at 500 eV and Γ. They were interpolated to 4×4×4 wavevectors, with the long-ranged forces of the Born charges. A mode's diffusivity sums its couplings to the others by the heat flux, and we gave that sum's delta function a Gaussian's standard deviation of 1.4 meV, which is four spacings of the lower half of the modes. The modes have Bose–Einstein statistics, and the structure is frozen at every temperature. Anharmonicity, the long free paths of sound waves, any electrons' heat and a film's interfaces are left out.", "known_error": "It usually reads low, and it failed its check on films. For about 55 bulk oxide glasses at room temperature, it gave a median 0.8 of the measured value, and 0.65 to 1.1 for eight in ten. About a quarter of those were measured as diffusivities, which we multiplied by our own heat capacities. For 19 oxide and nitride films the median was 0.8 too, but that range was 0.5 to 1.6, and it predicted the changes between one laboratory's films no better than assuming none. In–Zn and In–Ga–Zn oxides read 0.45 to 0.75, and no oxide of Hf or Zr could be checked. Other temperatures are nearly unchecked, and the cold values can be much lower still, as Si₃N₄'s was at 100 K.", "at_300_k_w_per_m_k": 0.967, "along_x_y_and_z_at_300_k_w_per_m_k": [0.97, 0.962, 0.969], "by_temperature_w_per_m_k": {"100 K": 0.383, "150 K": 0.586, "200 K": 0.749, "250 K": 0.874, "300 K": 0.967, "400 K": 1.09, "500 K": 1.16, "600 K": 1.2}}, "dielectric_response": {"method": "Perturbation theory in r²SCAN+rVV10 by our DFT code, on a shifted 2×2×2 mesh, with the ions' part from the harmonic modes at Γ. One soft mode can dominate that part in a cell.", "known_error": "These weren't themselves checked against measurements. In 356 oxide cells both constants were a median 2% above those of a method in VASP, whose static constant erred by about 25% against measured oxides. That one was 1.6 to 1.8 times too high for five of nine films with much La or Zr, and only 0.4 to 0.6 of the four highest measured constants, those of Nb₂O₅, SrTa₂O₆, LaLuO₃ and a bismuth borate.", "electronic_dielectric_constant": 3.35, "static_dielectric_constant": 12.7, "mean_born_charges_e": {"Al": 2.91, "Hf": 4.45, "La": 4.15, "O": -2.08}}, "run_times": ["r²SCAN+rVV10 relaxation, perturbation theory with a field and Allen–Feldman sums in our DFT code (103 atoms): 591 s on 16 vCPUs (AMD EPYC)."]}